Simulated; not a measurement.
{"formula": "K2HgZn2Se4", "space_group": "C2/m", "property": "spin–orbit splittings at the band edges", "method": {"name": "r²SCAN with spin–orbit coupling", "program": "dft", "known_error": "In our tests on 11 semiconductors with no atom heavier than tellurium, r²SCAN's split-off energies were typically 5% under the measured ones (in Carrier and Wei, arXiv:cond-mat/0403409), while its gaps are usually too narrow, and its spin splittings have had only one test against measurement (Sakano et al., arXiv:1205.3005)."}, "notes": ["The bands, and so the gap, were made self-consistent with spin–orbit coupling, with no atom moved.", "The crystal has an inversion, which with time reversal keeps every level twofold, so no band's spins are split.", "Coordinates of k are in the reciprocal axes of the conventional cell.", "The remaining notes are on the crystal's structure and ground state.", "Without spin–orbit coupling, a narrow gap in r²SCAN+rVV10 of a compound of Sb, Te, Hg or Tl can be too wide as well as too narrow."], "structure": {"cell": {"a": 16.359, "b": 4.006, "c": 7.533, "beta": 109.68}, "sites": [["K", "4i", 0.1241, 0, 0.5299], ["Hg", "2a", 0, 0, 0], ["Zn", "4i", 0.3252, 0, 0.0105], ["Se", "4i", 0.2187, 0, 0.1948], ["Se", "4i", 0.4732, 0, 0.2277]], "relaxed_in": "r²SCAN+rVV10", "starting_structure": "a calculated one from the Alexandria database"}, "values": {"r²SCAN_gap_without_the_coupling_eV": 1.11, "r²SCAN_gap_with_the_coupling_eV": 1.1, "valence_top_at": "Γ", "conduction_bottom_at": "near k = (0, 0.5, 0)", "valence_spin_splitting_meV": 0, "valence_spin_splitting_coefficient_α_eV_Å": 0, "conduction_spin_splitting_meV": 0, "conduction_spin_splitting_coefficient_α_eV_Å": 0}, "ground_state": {"method": "r²SCAN+rVV10", "program": "dft", "energy_above_hull_meV_per_atom": 31, "magnetic_order": "none"}, "notes_on_the_results": {"notes": ["Without the coupling, neither edge is a threefold level that lies clear of the other bands, so no split-off energy is given."]}, "run_times": {"this_property": ["r²SCAN single point, 2 runs (9 atoms): 12 s (48 k-points) and 27 s (160 k-points) on 4 vCPUs (Intel Xeon).", "r²SCAN single point with band energies, 2 runs (9 atoms, 48 k-points): 16 s (bands at 20 k-points) and 30 s (bands at 88 k-points) on 4 vCPUs (Intel Xeon).", "r²SCAN+SOC single point with band energies (9 atoms, 48 k-points, with a search for the band edges over many further k-points): 22 s on 16 vCPUs (Intel Xeon).", "Together these used 12 vCPU-minutes."]}}